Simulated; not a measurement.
{"material": "Ni₂Si on BAs(001)", "family": "semiconductors under one contact", "design": {"semiconductor": "BAs", "face": "(001)", "contact": "Ni2Si"}, "name": "Ni₂Si on BAs(001)", "semiconductor": "BAs", "semiconductor_face": "(001)", "contact": "Ni2Si", "contact_structure": "Co₂Si type", "contact_space_group": "Pnma", "spin": "none, so any magnetic order is left out", "terminating_element": null, "segregated_element": null, "method": "Periodic cells of alternating semiconductor and contact, each with two interfaces and its own orientation of the contact, which takes the strain. The learned potential PET-MAD chose each cell's endings and arrangement. Our DFT code then relaxed all but the semiconductor's middle in r²SCAN (PAW, 480 eV). A barrier joins r²SCAN's Fermi level to the bulk's HSE06 band edges through the electrostatic potential in that middle, with spin–orbit coupling in the valence edge. It and the interface energy are means of the cell's two interfaces. The interface energy is against the bulk semiconductor and the strained contact, whose strain energy is the learned potential's, at the chemical potentials given, which are in the middle of any range that is left free, and against the pure element for any added atoms. That with no reservoir has each cell at the potentials that favour it least, of those that the two crystals allow. A relaxation has settled once its forces are under 0.12 eV/Å and the next step promises under 0.03 eV, or once they are under 0.35 eV/Å and two steps have gained under 0.03 eV.", "check_against_measurements": {"summary": "The calculated electron barriers were compared with 84 published values, for cleanly laid metals and a few silicides on 16 semiconductors, and their difference between two semiconductors under one contact was 0.42 eV off (root mean square), or 0.38 eV without two partly finished cases. Diamond, SiC, GaN and ZnO were then set aside, as their barriers had been 0.6 to 1.2 eV off in separate checks of changing the contact, and on the other eleven it was 0.30 eV off, against 0.58 eV for predicting none, with barriers that were 0.16 eV too low on average, and nearly 0.4 eV on ZnS, ZnTe and CdTe. The difference between two contacts on one III–V crystal was worse than predicting none, and so was that between two nitrides or other such compounds on Si or Ge. On Ge, counting a later comparison, six of the seven contacts that were calculated under 0.35 eV measure 0.49 to 0.60. The ordered alloys, InAs, GaSb, AlSb, AlP, BP, BAs, BeTe, CdSe, the polar faces of CdS, compound contacts on any of these but Si and Ge, hole barriers, interface energies and the effect of changing the face are unchecked.", "properties": {"electron barrier": {"bar": "missed, with an error in a change of 0.42 eV, against a bar of 0.40 and 1.50 for predicting no change, once two partly finished cases are counted", "least_change_taken_as_resolved": "0.45 eV"}}, "failed": {"a barrier's change between two contacts on one III–V crystal": "an error in a change of 0.22 eV, against a bar of 0.40 and 0.17 for predicting no change", "a barrier's change between two nitrides or other such compounds on Si or Ge": "an error in a change of 0.36 eV, against a bar of 0.40 and 0.26 for predicting no change"}}, "notes": ["with one cell, the barrier is that of the arrangement found, and another search could give a different one", "arsenic's chemical potential is against its layers as r²SCAN relaxed them, which lie much further apart than in grey arsenic", "every interface is clean and at 0 K; the search lets the outer 3 to 4 Å of each crystal mix, which for a reactive metal can take up most or all of the contact, as that may be only 11 Å thick", "the search is short and can miss the lowest arrangement, and the barriers have no image lowering or band bending", "the k-mesh is shifted to leave out the zone's centre, so states at a band's very edge aren't sampled; a negative barrier means that the Fermi level lies in the band, and its size is rough", "VASP supplied the band edges' small steps from the k-mesh to the true extrema, and the spin–orbit shift"], "caution": "Some of these results are doubtful; see the notes after them.", "electron_barrier_eV": 1.31, "hole_barrier_eV": 0.46, "hse06_band_gap_eV": 1.76, "interface_energy_J_per_m2": 1.46, "interface_energy_with_no_reservoir_J_per_m2": 1.63, "values_are": "means over the cells", "cells_without_a_result": 0, "barrier_standard_error_eV": 0.14, "barrier_standard_error_is": "from the 0.14 eV by which such a contact's cells usually scatter", "chemical_potentials_against_the_elements_eV": {"B": -0.1, "As": -0.1, "Ni": -0.4, "Si": -0.79}, "cells": [{"contact_face": "(010)", "contact_strains_percent": [2.9, -3.4], "area_angstrom2": 68.7, "formula": "As60B54Ni64Si31", "electron_barrier_eV": 1.31, "hole_barrier_eV": 0.46, "interface_energy_J_per_m2": 1.46, "k_mesh": [4, 4, 1], "largest_force_eV_per_angstrom": 0.06, "relaxation_settled": true, "thickest_mixed_layer_angstrom": 0.0, "contact_atoms": 95, "contact_atoms_over_3.6_angstrom_from_the_semiconductors": 72, "structure_from_the_learned_potential": {"lattice_angstrom": [[6.769, 0.0, 0.0], [0.0, 10.154, 0.0], [-0.156, 3.549, 38.68]], "species": ["Ni", "Ni", "Ni", "Ni", "Ni", "Ni", "Si", "Si", "Si", "Ni", "Ni", "Si", "Ni", "Ni", "Ni", "Si", "Ni", "Ni", "Si", "Ni", "Ni", "Si", "Si", "Ni", "As", "As", "As", "As", "As", "As", "B", "B", "B", "B", "B", "B", "As", "As", "As", "As", "As", "As", "B", "B", "B", "B", "B", "B", "As", "As", "As", "As", "As", "As", "B", "B", "B", "B", "B", "B", "As", "As", "As", "As", "As", "As", "B", "B", "B", "B", "B", "B", "As", "As", "As", "As", "As", "As", "B", "B", "B", "B", "B", "B", "As", "As", "As", "As", "As", "As", "B", "B", "B", "B", "B", "B", "As", "As", "As", "As", "As", "As", "B", "B", "B", "B", "B", "B", "As", "As", "As", "As", "As", "As", "B", "B", "B", "B", "B", "B", "As", "As", "As", "As", "As", "As", "B", "B", "B", "B", "B", "B", "As", "As", "As", "As", "As", "As", "Ni", "Ni", "Ni", "Si", "Si", "Ni", "Ni", "Ni", "Ni", "Si", "Ni", "Ni", "Ni", "Si", "Si", "Ni", "Si", "Ni", "Si", "Ni", "Ni", "Ni", "Ni", "Ni", "Ni", "Si", "Si", "Si", "Si", "Ni", "Ni", "Ni", "Ni", "Ni", "Ni", "Si", "Si", "Si", "Si", "Ni", "Ni", "Ni", "Ni", "Ni", "Ni", "Ni", "Ni", "Ni", "Ni", "Si", "Si", "Si", "Si", "Ni", "Ni", "Ni", "Ni", "Ni", "Ni", "Si", "Si", "Si", "Si", "Ni", "Ni", "Ni", "Ni", "Ni", "Ni", "Ni", "Ni"], "cartesian_positions_angstrom": [[5.04, 2.662, -15.506], [2.51, 5.197, -15.395], [0.616, 7.176, -15.372], [2.555, 0.429, -15.43], [0.649, 2.085, -15.423], [4.952, 8.064, -15.374], [2.83, 2.957, -15.398], [4.81, 0.354, -15.389], [4.705, 5.752, -15.354], [0.271, 9.666, -15.228], [6.744, 4.655, -15.29], [2.609, 8.298, -15.156], [4.183, 4.287, -13.682], [3.471, 6.819, -13.69], [3.652, 1.822, -13.631], [1.34, 5.776, -13.613], [3.792, 9.443, -13.556], [5.944, 0.973, -13.539], [6.119, 3.188, -13.591], [5.903, 6.426, -13.495], [1.594, 3.471, -13.506], [5.967, 8.663, -13.411], [1.521, 1.015, -13.447], [1.354, 8.001, -12.994], [5.087, 0.052, -11.535], [1.666, 9.849, -11.48], [5.126, 6.348, -11.307], [1.683, 3.868, -11.29], [5.041, 3.895, -11.31], [1.704, 6.484, -11.175], [3.377, 10.125, -10.309], [6.756, 10.114, -10.273], [3.366, 3.488, -10.14], [3.44, 6.702, -10.11], [6.763, 3.505, -10.145], [6.758, 6.695, -10.046], [3.366, 1.693, -9.09], [6.765, 1.701, -9.09], [3.422, 8.466, -9.03], [6.753, 8.463, -9.001], [3.399, 5.081, -8.834], [6.765, 5.072, -8.81], [5.068, 1.695, -7.859], [1.685, 1.698, -7.853], [1.702, 8.465, -7.822], [5.08, 8.465, -7.786], [1.7, 5.078, -7.675], [5.076, 5.075, -7.662], [1.696, 0.011, -6.626], [5.075, 0.015, -6.616], [1.696, 3.351, -6.57], [5.073, 3.347, -6.567], [1.698, 6.8, -6.558], [5.075, 6.796, -6.543], [3.383, 0.011, -5.407], [3.384, 3.358, -5.373], [3.383, 6.788, -5.361], [0.002, 0.008, -5.412], [0.0, 3.36, -5.378], [0.004, 6.79, -5.366], [3.384, 1.684, -4.181], [3.384, 5.074, -4.19], [3.384, 8.477, -4.185], [0.002, 1.683, -4.185], [0.001, 5.075, -4.193], [0.001, 8.477, -4.187], [5.077, 8.461, -2.992], [5.077, 1.692, -2.992], [5.077, 5.077, -2.992], [1.692, 8.461, -2.992], [1.692, 1.692, -2.992], [1.692, 5.077, -2.992], [5.077, 0.0, -1.795], [5.077, 3.384, -1.795], [5.077, 6.769, -1.795], [1.692, 0.0, -1.795], [1.692, 3.384, -1.795], [1.692, 6.769, -1.795], [0.0, 6.769, -0.598], [0.0, 0.0, -0.598], [0.0, 3.384, -0.598], [3.384, 6.769, -0.598], [3.384, 0.0, -0.598], [3.384, 3.384, -0.598], [0.0, 8.461, 0.598], [0.0, 1.692, 0.598], [0.0, 5.077, 0.598], [3.384, 8.461, 0.598], [3.384, 1.692, 0.598], [3.384, 5.077, 0.598], [1.692, 5.077, 1.795], [1.692, 8.461, 1.795], [1.692, 1.692, 1.795], [5.077, 5.077, 1.795], [5.077, 8.461, 1.795], [5.077, 1.692, 1.795], [1.692, 6.769, 2.992], [1.692, 0.0, 2.992], [1.692, 3.384, 2.992], [5.077, 6.769, 2.992], [5.077, 0.0, 2.992], [5.077, 3.384, 2.992], [3.384, 3.383, 4.194], [3.378, 6.764, 4.194], [3.377, -0.003, 4.194], [0.0, 3.388, 4.18], [0.004, 6.766, 4.179], [0.005, -0.002, 4.182], [3.386, 5.073, 5.401], [3.372, 8.454, 5.393], [3.376, 1.693, 5.395], [0.011, 5.08, 5.377], [0.003, 8.453, 5.37], [0.003, 1.699, 5.364], [5.084, 8.448, 6.553], [5.094, 1.676, 6.559], [5.101, 5.088, 6.574], [1.667, 1.716, 6.588], [1.67, 8.45, 6.598], [1.684, 5.064, 6.602], [5.108, 3.377, 7.722], [5.086, 10.121, 7.749], [1.639, 0.025, 7.757], [5.109, 6.79, 7.78], [1.688, 6.742, 7.81], [1.668, 3.392, 7.848], [3.349, 0.008, 8.871], [3.453, 3.385, 8.915], [3.413, 6.763, 8.973], [6.746, 10.117, 9.02], [0.01, 6.763, 9.036], [6.706, 3.359, 9.06], [3.533, 1.679, 10.024], [3.287, 8.525, 10.071], [3.602, 5.05, 10.131], [6.486, 5.072, 10.273], [0.18, 8.443, 10.259], [6.526, 1.633, 10.259], [1.936, 8.545, 11.903], [4.855, 1.414, 11.904], [4.876, 5.415, 12.007], [4.346, 9.297, 12.089], [2.448, 2.031, 12.087], [0.356, 3.282, 12.108], [2.628, 4.327, 12.146], [0.568, 5.831, 12.284], [0.57, 0.776, 12.333], [2.812, 6.545, 12.414], [6.289, 8.263, 12.454], [2.982, 0.329, 13.564], [4.006, 7.929, 13.941], [5.958, 2.086, 13.853], [5.921, 6.634, 13.945], [3.799, 2.862, 13.892], [1.357, 4.578, 14.032], [5.858, 4.394, 14.054], [0.968, 9.429, 13.94], [5.506, 10.038, 13.972], [1.446, 7.222, 14.092], [1.406, 2.287, 14.152], [3.532, 5.385, 14.227], [0.404, 0.631, 15.83], [0.563, 5.718, 15.925], [4.509, 9.314, 15.84], [4.609, 4.032, 15.906], [2.621, 1.419, 15.793], [2.706, 6.76, 15.899], [2.286, 9.04, 15.77], [2.388, 3.79, 15.912], [6.585, 8.272, 15.74], [6.752, 3.168, 16.005], [4.846, 1.485, 15.819], [4.911, 6.374, 15.953], [1.21, 9.65, 17.696], [1.162, 4.343, 17.741], [6.022, 1.825, 17.745], [6.065, 7.071, 17.73], [1.502, 2.039, 17.722], [1.489, 7.36, 17.713], [5.745, 9.676, 17.729], [5.732, 4.751, 17.757], [3.904, 2.813, 17.761], [3.879, 7.95, 17.706], [3.392, 0.304, 17.686], [3.253, 5.375, 17.745], [0.454, 0.627, 19.607], [0.599, 5.727, 19.567], [4.592, 9.153, 19.606], [4.536, 4.127, 19.562], [2.625, 1.446, 19.621], [2.689, 6.776, 19.556], [2.352, 9.054, 19.592], [2.334, 3.739, 19.561], [6.752, 8.255, 19.629], [6.681, 3.158, 19.57], [4.852, 1.302, 19.618], [4.902, 6.42, 19.555], [1.161, 9.498, 21.486], [1.192, 4.381, 21.398], [6.016, 1.974, 21.479], [6.082, 6.921, 21.425], [1.476, 2.084, 21.502], [1.512, 7.22, 21.447], [5.714, 9.801, 21.464], [5.738, 4.609, 21.415], [3.842, 2.83, 21.396], [3.943, 7.893, 21.447], [3.29, 0.296, 21.58], [3.318, 5.36, 21.307]]}, "structure_relaxed_in_r2scan": {"lattice_angstrom": [[6.769, 0.0, 0.0], [0.0, 10.154, 0.0], [-0.164, 3.593, 38.7]], "species": ["Ni", "Ni", "Ni", "Ni", "Ni", "Ni", "Si", "Si", "Si", "Ni", "Ni", "Si", "Ni", "Ni", "Ni", "Si", "Ni", "Ni", "Si", "Ni", "Ni", "Si", "Si", "Ni", "As", "As", "As", "As", "As", "As", "B", "B", "B", "B", "B", "B", "As", "As", "As", "As", "As", "As", "B", "B", "B", "B", "B", "B", "As", "As", "As", "As", "As", "As", "B", "B", "B", "B", "B", "B", "As", "As", "As", "As", "As", "As", "B", "B", "B", "B", "B", "B", "As", "As", "As", "As", "As", "As", "B", "B", "B", "B", "B", "B", "As", "As", "As", "As", "As", "As", "B", "B", "B", "B", "B", "B", "As", "As", "As", "As", "As", "As", "B", "B", "B", "B", "B", "B", "As", "As", "As", "As", "As", "As", "B", "B", "B", "B", "B", "B", "As", "As", "As", "As", "As", "As", "B", "B", "B", "B", "B", "B", "As", "As", "As", "As", "As", "As", "Ni", "Ni", "Ni", "Si", "Si", "Ni", "Ni", "Ni", "Ni", "Si", "Ni", "Ni", "Ni", "Si", "Si", "Ni", "Si", "Ni", "Si", "Ni", "Ni", "Ni", "Ni", "Ni", "Ni", "Si", "Si", "Si", "Si", "Ni", "Ni", "Ni", "Ni", "Ni", "Ni", "Si", "Si", "Si", "Si", "Ni", "Ni", "Ni", "Ni", "Ni", "Ni", "Ni", "Ni", "Ni", "Ni", "Si", "Si", "Si", "Si", "Ni", "Ni", "Ni", "Ni", "Ni", "Ni", "Si", "Si", "Si", "Si", "Ni", "Ni", "Ni", "Ni", "Ni", "Ni", "Ni", "Ni"], "cartesian_positions_angstrom": [[5.064, 2.661, -15.538], [2.482, 5.211, -15.436], [0.648, 7.208, -15.399], [2.516, 0.361, -15.415], [0.703, 2.11, -15.484], [4.973, 8.029, -15.44], [2.871, 2.998, -15.414], [4.747, 0.393, -15.436], [4.688, 5.738, -15.383], [0.186, 9.717, -15.401], [6.734, 4.647, -15.319], [2.651, 8.279, -15.165], [4.234, 4.251, -13.741], [3.458, 6.772, -13.733], [3.613, 1.788, -13.691], [1.317, 5.789, -13.633], [3.94, 9.361, -13.559], [5.911, 0.925, -13.583], [6.164, 3.123, -13.61], [5.895, 6.444, -13.539], [1.624, 3.516, -13.547], [6.103, 8.654, -13.532], [1.458, 1.099, -13.457], [1.405, 7.994, -12.97], [5.047, 0.087, -11.539], [1.628, 9.889, -11.497], [5.145, 6.352, -11.322], [1.689, 3.853, -11.3], [5.05, 3.864, -11.316], [1.715, 6.477, -11.174], [3.342, 10.154, -10.317], [6.728, 10.112, -10.285], [3.369, 3.484, -10.147], [3.456, 6.7, -10.124], [6.761, 3.496, -10.157], [6.767, 6.692, -10.059], [3.353, 1.704, -9.075], [6.754, 1.698, -9.086], [3.413, 8.47, -9.046], [6.746, 8.458, -9.01], [3.406, 5.082, -8.846], [6.768, 5.071, -8.824], [5.062, 1.696, -7.853], [1.673, 1.701, -7.843], [1.698, 8.463, -7.828], [5.073, 8.466, -7.794], [1.704, 5.078, -7.685], [5.08, 5.073, -7.668], [1.693, 0.007, -6.628], [5.072, 0.013, -6.619], [1.692, 3.357, -6.57], [5.071, 3.35, -6.567], [1.696, 6.799, -6.565], [5.072, 6.795, -6.552], [3.382, 0.009, -5.408], [3.381, 3.359, -5.374], [3.382, 6.787, -5.366], [0.0, 0.007, -5.412], [-0.001, 3.364, -5.377], [0.002, 6.791, -5.371], [3.383, 1.682, -4.184], [3.383, 5.074, -4.192], [3.383, 8.475, -4.188], [0.002, 1.684, -4.188], [-0.0, 5.076, -4.194], [0.0, 8.476, -4.189], [5.077, 8.461, -2.992], [5.077, 1.692, -2.992], [5.077, 5.077, -2.992], [1.692, 8.461, -2.992], [1.692, 1.692, -2.992], [1.692, 5.077, -2.992], [5.077, 0.0, -1.795], [5.077, 3.384, -1.795], [5.077, 6.769, -1.795], [1.692, 0.0, -1.795], [1.692, 3.384, -1.795], [1.692, 6.769, -1.795], [0.0, 6.769, -0.598], [0.0, 0.0, -0.598], [0.0, 3.384, -0.598], [3.384, 6.769, -0.598], [3.384, 0.0, -0.598], [3.384, 3.384, -0.598], [0.0, 8.461, 0.598], [0.0, 1.692, 0.598], [0.0, 5.077, 0.598], [3.384, 8.461, 0.598], [3.384, 1.692, 0.598], [3.384, 5.077, 0.598], [1.692, 5.077, 1.795], [1.692, 8.461, 1.795], [1.692, 1.692, 1.795], [5.077, 5.077, 1.795], [5.077, 8.461, 1.795], [5.077, 1.692, 1.795], [1.692, 6.769, 2.992], [1.692, 0.0, 2.992], [1.692, 3.384, 2.992], [5.077, 6.769, 2.992], [5.077, 0.0, 2.992], [5.077, 3.384, 2.992], [3.386, 3.38, 4.196], [3.379, 6.76, 4.196], [3.38, -0.007, 4.197], [-0.001, 3.386, 4.182], [0.005, 6.764, 4.18], [0.004, -0.007, 4.183], [3.388, 5.068, 5.402], [3.374, 8.448, 5.397], [3.378, 1.686, 5.396], [0.012, 5.078, 5.378], [0.001, 8.447, 5.375], [-0.001, 1.69, 5.363], [5.084, 8.437, 6.568], [5.096, 1.669, 6.562], [5.105, 5.081, 6.577], [1.663, 1.702, 6.582], [1.67, 8.447, 6.598], [1.687, 5.059, 6.601], [5.115, 3.372, 7.73], [5.083, 10.116, 7.753], [1.638, 0.015, 7.764], [5.108, 6.767, 7.802], [1.691, 6.741, 7.804], [1.668, 3.372, 7.829], [3.349, 0.005, 8.881], [3.45, 3.374, 8.902], [3.402, 6.745, 8.989], [6.741, 10.101, 9.035], [0.03, 6.742, 9.055], [6.718, 3.35, 9.07], [3.516, 1.684, 10.028], [3.317, 8.522, 10.075], [3.495, 5.014, 10.138], [6.545, 5.054, 10.289], [0.167, 8.42, 10.274], [6.544, 1.614, 10.267], [1.939, 8.545, 11.907], [4.891, 1.427, 11.903], [4.871, 5.315, 11.936], [4.347, 9.335, 12.12], [2.46, 2.064, 12.102], [0.293, 3.313, 12.164], [2.575, 4.346, 12.191], [0.57, 5.879, 12.311], [0.585, 0.83, 12.358], [2.856, 6.571, 12.44], [6.302, 8.333, 12.484], [2.976, 0.346, 13.59], [3.998, 7.965, 13.993], [5.964, 2.11, 13.874], [5.902, 6.681, 13.92], [3.816, 2.862, 13.902], [1.302, 4.567, 14.063], [5.808, 4.451, 14.043], [0.968, 9.448, 13.948], [5.515, 10.071, 14.004], [1.435, 7.241, 14.112], [1.413, 2.307, 14.176], [3.471, 5.392, 14.249], [0.453, 0.672, 15.855], [0.601, 5.748, 15.951], [4.484, 9.357, 15.845], [4.589, 4.063, 15.906], [2.658, 1.456, 15.79], [2.728, 6.797, 15.9], [2.269, 9.053, 15.787], [2.387, 3.787, 15.928], [6.549, 8.302, 15.767], [6.722, 3.216, 15.994], [4.871, 1.494, 15.844], [4.923, 6.364, 15.929], [1.174, 9.617, 17.701], [1.142, 4.357, 17.74], [6.058, 1.847, 17.746], [6.095, 7.04, 17.717], [1.523, 2.081, 17.711], [1.51, 7.376, 17.714], [5.725, 9.749, 17.725], [5.716, 4.772, 17.755], [3.959, 2.828, 17.788], [3.939, 7.944, 17.696], [3.337, 0.307, 17.692], [3.219, 5.387, 17.748], [0.518, 0.667, 19.606], [0.632, 5.746, 19.569], [4.57, 9.171, 19.596], [4.499, 4.203, 19.566], [2.662, 1.51, 19.613], [2.702, 6.794, 19.559], [2.341, 9.044, 19.588], [2.312, 3.758, 19.563], [6.714, 8.289, 19.6], [6.619, 3.194, 19.562], [4.873, 1.268, 19.602], [4.914, 6.449, 19.56], [1.146, 9.515, 21.478], [1.158, 4.376, 21.406], [6.044, 1.931, 21.446], [6.107, 6.96, 21.418], [1.505, 2.118, 21.498], [1.53, 7.264, 21.439], [5.71, 9.801, 21.457], [5.716, 4.682, 21.397], [3.901, 2.844, 21.36], [3.972, 7.907, 21.441], [3.26, 0.308, 21.55], [3.252, 5.372, 21.321]]}}], "notes_on_the_results": {"notes": ["in cell 1 the two interfaces together are rich in the semiconductor's anions, as the search could choose among a face's endings and add atoms; a real contact with fewer to draw on could have another barrier", "the search could add or remove atoms at the chemical potentials given, as if from a reservoir, and the interface energy includes what that gained; had the two crystals been their only source, with pure elements left over, the same cells would give 1.63 J/m², or less if those elements reacted in turn"]}, "run_times": ["structure search with the learned potential PET-MAD (209 atoms): 1,534 s on 16 vCPUs (AMD EPYC).", "r²SCAN relaxation in our DFT code (209 atoms): 328 s on 16 vCPUs (AMD EPYC).", "r²SCAN single point in our DFT code (209 atoms): 1,289 s on 60 vCPUs (Intel Xeon)."]}